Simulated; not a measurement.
{"formula": "BiNbO4", "space_group": "Pnna", "property": "core-level shift in X-ray photoemission", "of": {"line": "O 1s", "reference": "IrO₂, in space group 136"}, "method": {"name": "r²SCAN without spin–orbit coupling, with a core electron taken out of one atom in a supercell of 96 atoms, and the valence electrons relaxed (ΔSCF). Our own script subtracts the reference crystal's result", "program": "VASP 6.6.1, with our DFT code and pydefect 0.10.1 for a charged supercell's images", "known_error": "In our tests on 16 lines of oxides with a gap, 11 shifts were 0.4 to 1.5 eV above the measured ones, by 1.1 on average, and the others, which were Ti's and those of the narrow-gap Bi₂O₂Se, were up to 0.8 below them."}, "notes": ["The hole leaves the supercell charged. The screening part includes a correction of +0.34 eV for its periodic images, with the electrons' permittivity of 5.4 to 5.8 that our DFT code gives in r²SCAN.", "Counted from the valence band's top, as the known error's measurements of such crystals are too, a shift tells as much of that top as of the atom's charge. Counted from the Fermi level, as most spectra are, the line would lie higher by up to that top's real distance from the conduction band. The top is r²SCAN's, whose error differs between kinds of state, so a small shift between two crystals with unlike tops may be the functional's.", "The sites of O are numbered as the structure lists them, and a value without a site is the mean over its atoms.", "A positive shift is a higher binding energy than the reference's. The initial-state part is from the level's depth in the ground state, and the screening part is positive where the hole is screened less well than in the reference. Satellites, vibrations and surfaces are left out.", "The level's depth is from the crystal's own cell, and the screening part from two runs of the supercell with the same settings, with the hole and without. There the hole's atom is a species of its own, and the others may have softer PAW files.", "The reference was calculated at its measured structure.", "The remaining notes are on the crystal's structure and ground state.", "With spin–orbit coupling a gap in r²SCAN is usually too narrow, so it needn't be nearer the real one than the gap without."], "structure": {"cell": {"a": 5.71, "b": 11.728, "c": 5.016}, "sites": [["Bi", "4c", 0.25, 0, 0.2183], ["Nb", "4d", 0.6511, 0.25, 0.25], ["O", "8e", 0.0826, 0.0985, 0.914], ["O", "8e", 0.1429, 0.6943, 0.0041]], "relaxed_in": "r²SCAN", "starting_structure": "a measured one from the Crystallography Open Database"}, "values": {"binding_energy_from_the_valence_band_top_eV": 527.83, "binding_energy_shift_eV": -2.17, "initial_state_part_eV": -3.23, "screening_part_eV": 1.06, "binding_energy_from_the_valence_band_top_by_site_eV": {"O1": 527.99, "O2": 527.67}, "binding_energy_shift_by_site_eV": {"O1": -2.01, "O2": -2.33}, "initial_state_part_by_site_eV": {"O1": -3.07, "O2": -3.38}, "screening_part_by_site_eV": {"O1": 1.06, "O2": 1.05}, "counted_from": "the valence band's top", "reference_counted_from": "the Fermi level"}, "ground_state": {"method": "r²SCAN", "program": "our DFT code", "energy_above_hull_meV_per_atom": 0, "magnetic_order": "none"}, "notes_on_the_results": {"notes": ["The remaining notes are on the crystal's structure and ground state.", "Without spin–orbit coupling, a wide gap in r²SCAN of an oxide of Bi is typically within about 10% of the measured edge of absorption."]}, "run_times": {"this_property": ["Our DFT code, r²SCAN DFPT permittivity and Born charges with their ground state (24 atoms, 24 k-points, 24-point k-mesh for the density and further k-points of its own for the field's response): 25 s on 16 vCPUs (AMD EPYC).", "pydefect, image-charge correction: 2 s on 4 vCPUs (AMD EPYC).", "Its runs, timed or not, include those on its reference."]}}